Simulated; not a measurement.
{"formula": "Sc2VGaC", "space_group": "P4/mmm", "property": "magnetic moments under pressure", "method": {"name": "r²SCAN, from cells of slightly less and more volume with the shape and atoms relaxed, at 0 K", "program": "dft", "known_error": "In our tests of r²SCAN on three strongly magnetic metals, the net moment's fall with pressure was within 12% of the measured one in two of them, but three times too small in YFe₂, and in 29 crystals whose d ln m/d ln V was 1 or more, another meta-GGA found no magnetic order in half, and typically differed by a factor of two in the rest."}, "notes": ["The remaining notes are on the crystal's structure and ground state.", "r²SCAN can give a metal moments that are too large, or that the real one lacks, and can choose the wrong order."], "structure": {"cell": {"a": 4.489, "c": 4.002}, "sites": [["Sc", "2e", 0, 0.5, 0.5], ["V", "1a", 0, 0, 0], ["Ga", "1c", 0.5, 0.5, 0], ["C", "1b", 0, 0, 0.5]], "relaxed_in": "r²SCAN", "starting_structure": "a calculated one from the Alexandria database"}, "values": {"log_moment_slope_with_log_volume": 1.65, "hydrostatic_bulk_modulus_GPa": 117}, "ground_state": {"method": "r²SCAN", "program": "dft", "energy_above_hull_meV_per_atom": 47, "magnetic_order": "ferromagnetic"}, "notes_on_the_results": {"notes": ["With 2% less and more volume (steps of 0.02 in ln V), and the shape and atoms relaxed, in the same magnetic order, the pressure changes by +2.44 and −2.26 GPa, which is a bulk modulus of 117 GPa. Each 1% of volume changes a by 0.37% and c by 0.26%.", "The integral of the spin density's size, which is 0.53 μB per atom, changes by −3.42% when squeezed and by +3.18% when stretched, so d ln m/d ln V is 1.65. The net moment changes by −0.042 and +0.036 μB per formula unit."]}, "run_times": {"this_property": ["r²SCAN relaxation in a fixed cell, 5 runs (5 atoms, 1,024 k-points, spin-polarised, 1 step): 9 to 16 s each on 16 vCPUs (Intel Xeon), summing to 58 s."]}}